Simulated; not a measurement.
{"compound": "Zr(C5H5)2(CH6B)Cl", "formula": "C11H16BClZr", "g_per_mol": 285.7, "ligands_with_charges_guessed_from_their_bond_lengths": {"C5H5": "c1cc[cH-]c1, bound by 5 C", "CH6B": "[BH3-]C, bound by 1 B and 2 H", "Cl": "[Cl-], bound by 1 Cl"}, "crystal": "The start is a measured structure (at 150 K, Fu-Chen Liu et al., 2003, doi:10.1021/ic020597e; COD 4313242). As it's used here, it's in P2_1/c and is made of molecules, with 8 C11H16BClZr in a primitive cell.", "method": "Plane-wave PAW DFT in VASP 6.6.1, at 520 eV, without spin–orbit coupling. rev-vdW-DF2 relaxed the crystal, with its cell and in its starting symmetry unless a mode at Γ proved clearly unstable, and the free molecule. r²SCAN-D4, r²SCAN+rVV10 and, in all but the dearest crystals, PBE0-D4 are single points on those structures. The compound is taken to stay this crystal and to evaporate whole: melting, other crystal forms, the loss of a ligand and decomposition weren't calculated, so a value doesn't show that it can be sublimed. Each molecule is in a cube that keeps it over 9 Å from its images, with a dipole correction. The crystal's k-mesh is 2×2×2 for its energies, in a primitive cell of 13.0×13.2×13.9 Å, and repeats over at least 10.5 Å for its relaxation. PBE0's exact exchange is cut off at 7 Å in both phases. No larger or smaller molecule was tried in the vapour. Its vibrations weren't calculated, so it has no vapour pressure, and the crystal's stability is untested.", "known_errors": ["In a check against measurements, rev-vdW-DF2 met our marks for enthalpies and temperatures, but missed our mark for changes between like compounds. They're mostly halides, carbonyls, cyclopentadienyls and β-diketonates, with no amide or alkoxide. Some vibrations, single points and gases' shapes were redone after its first scores.", "On 69 measured crystals the enthalpy's mean error was 13% in rev-vdW-DF2, 13% in r²SCAN-D4, 19% in r²SCAN+rVV10 and 11% in PBE0-D4, with biases of +8%, +3%, +17% and +3%. Part of that is the measurements', as two of one compound differ by 13% on average, in the 39 that have several. In rev-vdW-DF2 the change between 92 like pairs was off by 14 kJ/mol (81% of its mean size), with the right sign in 40 of the 53 changes of 10 kJ/mol or more.", "On 29, the kelvins at which a measured pressure is reached were off by 8%, 12%, 8% and 12%, in that order of methods, and the pressures by a mean 1.0, 1.6, 1.0 and 1.7 powers of ten. For the 16 metal-organics, hypothetical packings included, log10 of the calculated pressure over the measured one averaged +1.2, +1.9, +0.1 and +2.4, and 9 M(acac)3's entropies of sublimation were 12 to 20% too high, which r²SCAN+rVV10's high enthalpies offset.", "Hypothetical packings were off by 24% in 25 enthalpies and 15% in 6 temperatures, in rev-vdW-DF2. The worst temperature, ZrBr4's, was off by -44%.", "A second DFT program, our DFT code, repeated 44 early crystals' static energies on the same structures. It differed by a mean 1.5% in r²SCAN+rVV10, but was always lower in rev-vdW-DF2: by 4 to 7% for compounds with carbon, and by up to 18% for halides.", "In small crystals, 680 eV (six tested) or finer grids (five) moved the static energies by 0.6% at most. Another 3 Å on the least vacuum and the mesh's least repeat (eleven) moved them by up to 0.3%, or 2% in SbI3. A larger cell for the vibrations moved six crystals' entropies by up to 1.6%, and their lowest optical modes by up to 7%, but in 39 whose first cell had forces of over 0.04 eV/Å it moved the entropy by up to 6%, and in 17 of those a low mode by 10 to 58%. ", "For a random 30 early molecules of over 35 atoms, a longer search of the gas's shapes, from another seed, gained at most 0.6 kJ/mol (0.3% of the static energy). "], "spin": {"net_unpaired_electrons": "0", "about": "No other spin of the crystal's own molecule was calculated."}, "sublimation": [{"change": "Zr(C5H5)2(CH6B)Cl, crystal → Zr(C5H5)2(CH6B)Cl, gas", "static_energy_kJ_per_mol": {"rev-vdW-DF2": 119.4, "r²SCAN-D4": 101.7, "r²SCAN+rVV10": 119.3, "PBE0-D4": 102.4, "range": "17.7 kJ/mol, 16% of their mean size"}, "enthalpy_at_298_K_kJ_per_mol_guessed_as_2RT_less": {"rev-vdW-DF2": 114.5, "r²SCAN-D4": 96.8, "r²SCAN+rVV10": 114.3, "PBE0-D4": 97.5, "range": "17.7 kJ/mol, 17% of their mean size"}}], "parts_of_the_first_static_energy_kJ_per_mol": {"parting_the_rigid_molecules_in_rev-vdW-DF2": 123.2, "their_relaxing_in_the_gas_in_rev-vdW-DF2": -3.7, "the_D4_term_of_r²SCAN-D4": 54.9, "the_D4_term_of_PBE0-D4": 92.7}, "in_rev-vdW-DF2": {"mean_bonds_Å": {"measured": {"Zr–Cl": 2.493, "Zr–C": 2.483, "Zr–B": 2.578}, "relaxed_crystal": {"Zr–Cl": 2.503, "Zr–C": 2.513, "Zr–B": 2.567}, "gas": {"Zr–Cl": 2.461, "Zr–C": 2.527, "Zr–B": 2.553}}, "crystal": {"density_g_per_cm3": 1.607, "short_contacts_between_molecules_Å": {"C···C": 3.06, "H···H": 1.99, "B···H": 2.73}, "space_group": "P2_1/c", "hall_symbol": "-P 2ybc", "cell_Å_and_degrees": [13.852, 13.168, 12.963, 90.0, 92.252, 90.0], "fractional_sites": "Zr 0.9402 0.7156 0.8931; Zr 0.4412 0.7977 0.7721; Cl 0.0843 0.7221 0.0168; Cl 0.4442 0.8935 0.6063; C 0.7472 0.5675 0.0343; C 0.8715 0.5627 0.7998; C 0.9176 0.6227 0.7257; C 0.9439 0.5264 0.8721; C 0.0189 0.6233 0.7514; C 0.0346 0.5620 0.8405; C 0.8454 0.8794 0.8827; C 0.8624 0.8463 0.7806; C 0.9354 0.9036 0.9318; C 0.9635 0.8541 0.7653; C 0.0084 0.8885 0.8586; C 0.2776 0.9615 0.9398; C 0.5923 0.8352 0.8809; C 0.6160 0.8517 0.7772; C 0.5710 0.7301 0.8931; C 0.6117 0.7560 0.7250; C 0.5860 0.6810 0.7972; C 0.3678 0.6305 0.8137; C 0.3770 0.6347 0.7042; C 0.2977 0.7031 0.8405; C 0.3107 0.7084 0.6642; C 0.2631 0.7523 0.7480; B 0.8030 0.6716 0.0135; B 0.3782 0.9388 0.8877; H 0.7562 0.5446 0.1162; H 0.7710 0.5023 0.9882; H 0.6686 0.5749 0.0185; H 0.7942 0.5477 0.8022; H 0.8821 0.6624 0.6609; H 0.9313 0.4766 0.9371; H 0.0742 0.6611 0.7078; H 0.1044 0.5473 0.8790; H 0.7757 0.8812 0.9181; H 0.8078 0.8210 0.7238; H 0.9473 0.9281 0.0114; H 0.9995 0.8353 0.6946; H 0.0854 0.9008 0.8730; H 0.7738 0.7466 0.0581; H 0.7980 0.6937 0.9168; H 0.8932 0.6634 0.0341; H 0.2862 0.9677 0.0246; H 0.2227 0.9023 0.9244; H 0.2467 0.0345 0.9121; H 0.5872 0.8931 0.9406; H 0.6337 0.9241 0.7423; H 0.5484 0.6935 0.9636; H 0.6265 0.7435 0.6440; H 0.5772 0.6000 0.7820; H 0.4075 0.5807 0.8675; H 0.4252 0.5884 0.6591; H 0.2730 0.7177 0.9177; H 0.3004 0.7300 0.5837; H 0.2094 0.8127 0.7425; H 0.4439 0.9980 0.9088; H 0.4081 0.8495 0.9143; H 0.3666 0.9332 0.7905"}, "gas": {"Zr(C5H5)2(CH6B)Cl": {"search": "The learned potential OrbMol-v2 relaxed 16 shaken starts, with any groups turned, and no other isomer tried. DFT relaxed the shape that it has in the crystal's start, and the potential's lowest. They ended within 0.3 kJ/mol. One ring was then turned halfway to its next atom and it was relaxed again, which gained under 0.3 kJ/mol, if anything.", "ligand_atoms_at_bonding_distance": "Zr has 1 B and 10 C and 1 Cl and 2 H", "dipole_D": 4.63, "structure_Å": "Zr -0.067 -0.023 -0.030; Cl -0.227 -2.476 -0.156; C -2.297 0.990 2.929; C -0.039 -0.397 -2.535; C -1.398 -0.148 -2.183; C 0.698 0.786 -2.304; C -1.496 1.193 -1.749; C -0.198 1.769 -1.790; C 1.097 1.324 1.772; C 1.902 1.385 0.611; C 1.089 -0.026 2.233; C 2.391 0.069 0.346; C 1.910 -0.788 1.369; B -2.100 0.562 1.400; H -2.986 0.292 3.435; H -2.760 1.989 3.008; H -1.371 1.013 3.526; H 0.361 -1.344 -2.886; H -2.207 -0.874 -2.217; H 1.763 0.921 -2.478; H -2.398 1.681 -1.390; H 0.055 2.791 -1.515; H 0.566 2.154 2.230; H 2.117 2.276 0.028; H 0.540 -0.403 3.092; H 3.050 -0.220 -0.470; H 2.085 -1.857 1.437; H -3.098 0.559 0.709; H -1.535 -0.572 1.306; H -1.259 1.357 0.826"}}}, "run_times": ["r²SCAN single point on a molecule, to choose its spin, in VASP (30 atoms): 37 s on 16 vCPUs (AMD EPYC).", "rev-vdW-DF2 relaxation of a crystal and its cell in VASP (240 atoms): 3,743 s on 32 vCPUs (AMD EPYC).", "single points on a crystal, up to r²SCAN+rVV10, in VASP (240 atoms): 2,255 s on 32 vCPUs (AMD EPYC).", "single points on a crystal, up to PBE0, in VASP (240 atoms): 16,757 s on 32 vCPUs (AMD EPYC).", "rev-vdW-DF2 single point on a molecule in its crystal's shape, in VASP, 2 runs (30 atoms): 54 to 83 s each on 16 vCPUs (AMD EPYC).", "a search of a molecule's shapes, with the learned potential OrbMol-v2 (30 atoms): 60 s on 8 vCPUs (Intel Xeon).", "rev-vdW-DF2 relaxation of a molecule in VASP, 3 runs (30 atoms): 454 to 1,309 s each on 16 vCPUs (AMD EPYC).", "single points on a molecule, up to r²SCAN+rVV10, in VASP (30 atoms): 284 s on 16 vCPUs (AMD EPYC).", "single points on a molecule, up to PBE0, in VASP (30 atoms): 294 s on 16 vCPUs (Intel Xeon)."]}